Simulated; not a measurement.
{"formula": "C11H16O8", "space_group": "P2_1", "property": "band gap", "method": {"name": "HSE06, without phonons or spin–orbit coupling, but for the values that name the coupling", "program": "dft", "known_error": "In our tests on crystals of molecules or rare-gas atoms, HSE06's gap was 2 to 4.6 eV narrower than our G₀W₀'s and 3.8 narrower than one measured band gap, though 0.3 above one edge of absorption."}, "notes": ["Coordinates of k are in the reciprocal axes of the conventional cell."], "values": {"band_gap_eV": 4.2, "gap_type": "direct", "valence_top_at": "Γ", "conduction_bottom_at": "Γ", "least_direct_gap_eV": 4.2, "band_gap_with_spin_orbit_eV": 4.2}, "structure": {"cell": {"a": 5.725, "b": 6.765, "c": 14.89, "beta": 97.76}, "sites": [["C", "2a", 0.0219, 0, 0.4859], ["C", "2a", 0.0584, 0.7345, 0.7853], ["C", "2a", 0.0575, 0.5349, 0.153], ["C", "2a", 0.147, 0.7394, 0.1803], ["C", "2a", 0.1459, 0.0281, 0.5676], ["C", "2a", 0.1744, 0.0475, 0.9102], ["C", "2a", 0.1758, 0.1298, 0.3452], ["C", "2a", 0.186, 0.9708, 0.4177], ["C", "2a", 0.297, 0.8477, 0.9241], ["C", "2a", 0.3075, 0.7346, 0.8368], ["C", "2a", 0.3956, 0.024, 0.5572], ["H", "2a", 0.0283, 0.8044, 0.2245], ["H", "2a", 0.0634, 0.1616, 0.1734], ["H", "2a", 0.0839, 0.0479, 0.6325], ["H", "2a", 0.138, 0.8306, 0.1194], ["H", "2a", 0.1677, 0.4978, 0.5314], ["H", "2a", 0.1683, 0.8236, 0.3872], ["H", "2a", 0.1892, 0.4566, 0.1193], ["H", "2a", 0.197, 0.7568, 0.9666], ["H", "2a", 0.2232, 0.2722, 0.3769], ["H", "2a", 0.2556, 0.2123, 0.0163], ["H", "2a", 0.2934, 0.1482, 0.8803], ["H", "2a", 0.3035, 0.0933, 0.299], ["H", "2a", 0.4018, 0.6657, 0.2781], ["H", "2a", 0.4254, 0.8085, 0.7948], ["H", "2a", 0.4396, 0.4666, 0.8112], ["H", "2a", 0.4731, 0.4439, 0.9731], ["O", "2a", 0.018, 0.4311, 0.2337], ["O", "2a", 0.0562, 0.6358, 0.703], ["O", "2a", 0.1293, 0.1176, 0.9957], ["O", "2a", 0.3869, 0.5403, 0.861], ["O", "2a", 0.3859, 0.7448, 0.2228], ["O", "2a", 0.4176, 0.983, 0.4693], ["O", "2a", 0.4299, 0.5511, 0.3878], ["O", "2a", 0.4695, 0.3787, 0.0317]], "relaxed_in": "r²SCAN+rVV10", "starting_structure": "a measured one from the Crystallography Open Database"}, "ground_state": {"method": "r²SCAN+rVV10", "program": "dft", "energy_above_hull_meV_per_atom": 243, "band_gap_eV": 2.94, "magnetic_order": "none"}, "notes_on_the_results": {"notes": ["The conduction bands are as low at a point near k = (0, 0.25, 0.5), to within 0.01 eV.", "Spin–orbit coupling doesn't change the gap in r²SCAN on this structure, and so is taken not to change HSE06's."]}, "run_times": {"this_property": ["HSE06 single point with band energies (70 atoms, 16 k-points, bands at 5 k-points): 58 s on 32 vCPUs (Intel Xeon).", "r²SCAN single point, 2 runs (70 atoms): 9 s (16 k-points) and 21 s (72 k-points) on 16 vCPUs (AMD EPYC).", "r²SCAN single point with band energies, 2 runs (70 atoms, 16 k-points): 20 s (bands at 20 k-points) and 35 s (bands at 56 k-points) on 16 vCPUs (AMD EPYC).", "r²SCAN+SOC single point with band energies (70 atoms, 16 k-points, with a search for the band edges over many further k-points): 2.4 min on 16 vCPUs (AMD EPYC).", "Together these used 91 vCPU-minutes.", "Of these, the runs added for a study of the band edges with spin–orbit coupling (methods run: r²SCAN, r²SCAN+SOC) used 61 vCPU-minutes.", "A calculation may also rest on runs that weren't added for it."]}}